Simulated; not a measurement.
{"formula": "AgPd2F6", "space_group": "P4_2/mnm", "property": "altermagnetism and spin splitting", "method": {"name": "r²SCAN", "program": "dft", "known_error": "Its classing of a given order agreed with a second analysis for all 137 antiferromagnets in our tests, so it is as sure as the calculated order and structure."}, "notes": ["The remaining notes are on the crystal's structure and ground state.", "r²SCAN can choose the wrong magnetic order, or give one to a crystal that really has none."], "caution": "Some of these results are doubtful; see the notes after them.", "values": {"is_altermagnet": false, "largest_spin_moment_within_a_sphere_μB": 1.24, "best_other_order_less_best_altermagnet_meV_per_magnetic_atom": null}, "structure": {"cell": {"a": 4.992, "c": 10.284}, "sites": [["Ag", "2a", 0, 0, 0], ["Pd", "4e", 0, 0, 0.3314], ["F", "4f", 0.3199, 0.3199, 0], ["F", "8j", 0.2903, 0.2903, 0.3218]], "relaxed_in": "r²SCAN", "starting_structure": "a calculated one from the Alexandria database"}, "ground_state": {"method": "r²SCAN", "program": "dft", "energy_above_hull_meV_per_atom": 42, "magnetic_order": "antiferromagnetic"}, "notes_on_the_results": {"notes": ["In the calculated order, spins are opposed in all of the Pd–Pd pairs at 3.47 Å and in half at 3.91 Å. The real crystal's pattern can be another.", "It isn't an altermagnet, since a translation takes one spin's atoms to the other's, which makes the two spins' bands the same at every k-point. Of the orders that were searched, the best altermagnet lies within 1 meV per Pd of it, which is too close to rank. That compares the best order of each sort on the structure and k-points of the search's rougher runs, and so leaves out what each gains by relaxing.", "The remaining notes are on the crystal's structure and ground state.", "In its magnetic order, a distortion shifts atoms by up to 0.07 Å, which is averaged out in the structure that is given.", "Without a U, the gap in r²SCAN of a compound with moments on an open d shell can be several times too narrow."]}}